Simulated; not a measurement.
{"property": "local vibrational modes of a defect", "host": "bulk 2H-WSe₂", "formula": "WSe2", "defect": "a vacancy of Se paired with an interstitial H", "symbol": "v_Se–H_i", "charge": "0", "space_group_of_the_host": "P6_3/mmc", "series": ["Local modes of an interstitial H paired with another defect, in bulk 2H-WSe₂", "Local modes of v_Se–H_i in bulk 2H-WSe₂, by charge", "Local modes of v_Se–H_i(0) across hosts"], "method": "Every value is calculated by DFT, and not measured, in the plane-wave PAW program VASP 6.6.1, and is in the meta-GGA r²SCAN unless it's under another method's name. The cell has 72 sites, on the measured lattice (Schutte et al., Journal of Solid State Chemistry, 1987, doi:10.1016/0022-4596(87)90057-0), with one mean-value k-point, a cutoff of 500 eV and the PAW files H_GW, Se_GW and W_sv_GW. Each run began with a rough one in PBEsol. The form and spin that it starts from were the lowest at this charge in HSE06, in a search of many sites, shapes and spins in our DFT code, on an earlier build, in which this charge is stable for some Fermi levels. That leaves out states whose carrier spreads into the host's bands. Such a search misses a lower form in about 4% of cases. r²SCAN relaxed that start, and moved the light atom (H#1) by ±0.02 Å along three axes. The other force constants began as the perfect supercell's in r²SCAN, with guessed springs for new bonds. Those that a local mode needs were then calculated, by further moves along it, until at least 95% of it lay along calculated moves. That analysis is by our own code. To compare methods, the screened hybrid HSE06 and the GGAs PBEsol and RPBE were each set to relax the defect in that cell, and to move it there along the highest of those modes, up to three (only the highest of a degenerate set), allowing for a small change in their shape. All keep that one lattice. Each method's own would change its values. There is no dispersion term, spin–orbit coupling, temperature or zero-point expansion of the lattice.", "lab_check": "For modes of H, r²SCAN passed a check against 43 measured lines, mostly stretches, in Si, Ge, III–V and II–VI compounds and oxides. Taking the anharmonic fundamental where one is given, it was 3.3% off on average and 12% at worst, and its changes between defects in one host were 15% off, with the right sign in all 61 that were over 3%. Ten of those stretches have only a harmonic value, which was 5% too high on average. With the same anharmonic shifts, HSE06 was about 4% off (mostly too high), PBEsol 6% (mostly too low) and RPBE 3%. Over both H and heavier atoms, 45 isotope shifts were 4.6% off. Most of the measured lines were read in abstracts, reviews and tables, and no mode in a gap of the host's bands was among them.", "known_error": "In 95 defects in oxides, nitrides and other crystals with wide gaps, a cell of about twice this size changed local modes by 0.5% on average and 2.6% at most, but for one that relaxed otherwise. A 2×2×2 k-mesh changed those of about 120 defects by 0.2% on average and 3% at most. Harder PAW files at 950 eV changed 115 defects' modes by 0.5% on average and 7% at most. Moving every atom changed three defects' by at most 0.2%. A mode near a band's edge can count as local in one cell and not in another, and one can be missed if it's weakly localised, above all in a gap, or if it lies mostly on a displaced neighbour. Under 1,000 cm⁻¹ HSE06's values, which come from its forces, are now and then rough. ", "definitions": "A local mode here lies outside the perfect crystal's phonon bands (over 1% above their top, or in a gap and 2.5% clear of them), and has at least 30% of its kinetic energy on the light atoms and their neighbours. The defect's other atoms may have modes of their own, which are given apart, and only where they were calculated and lie over 2% above the bands. The point group is that of the atoms within about 3 Å of the defect, to 0.05 Å. Modes that it makes degenerate are given as one, at their mean, since the cell's shape and its k-points can split them, and can lower the point group too. Wavenumbers are harmonic unless they're called anharmonic, and are for each element's commonest isotope. Whether a mode shows in infrared absorption or Raman scattering isn't calculated. A light atom's force constants and own wavenumbers are with every other atom held, along its three principal axes, and aren't lines of a spectrum. Its quartiles are those of the wavenumbers among which its kinetic energy along that axis is shared once all atoms move. Inside the host's bands these are rough, since they rest mostly on the perfect crystal's force constants, and are no sharp lines. A small v is a vacancy.", "notes": ["PBEsol has no values, as by our test it relaxed to another structure, or put the unpaired electrons elsewhere."], "structure_in_r²SCAN": {"shape": "One H lies between the sites, with 2 W at 1.91 Å. A 3-fold site of Se is empty, 0.78 Å from the H.", "point_group": "Cs", "atoms_Å": {"H#1": "0.000 0.000 0.000", "W#2": "-0.298 1.591 -1.007", "W#3": "1.232 -1.058 -1.003", "W#4": "-2.018 -1.171 -1.090"}, "largest_force_left_eV/Å": 0.006}, "electrons_in_r²SCAN": {"net_spin_μB": 1, "moments_in_the_atoms'_spheres_μB": {"W#4": 0.6}, "least_gap_within_one_spin_at_the_k_point_eV": 0.72, "energies_of_other_net_spins_above_it_unrelaxed_eV": {"3 μB": 1.08}}, "top_of_the_host's_phonon_bands_in_r²SCAN": "313 cm⁻¹, from the force constants of a perfect cell of 120 sites. Those lack the long-range field of the longest longitudinal optical waves, which may lie higher, or in a gap. Without that field a gap among the optical bands can also close, and a mode in it then isn't listed.", "local_modes": [{"r²SCAN_wavenumber_cm⁻¹": 1199, "degeneracy": 1, "lies": "283% above the host's phonon bands", "shares_of_its_kinetic_energy": {"H#1": 1.0}, "moves_for_a_longest_of_1": {"H#1": "-0.18 -0.24 0.95"}, "changes_of_bonds_with_those_moves": {"H#1–W#2": 0.68, "H#1–W#3": 0.49}, "direction_of_H#1's_move": "17° from the c axis", "isotopes_in_r²SCAN": [{"change": "D in place of H at H#1", "wavenumber_cm⁻¹": 850, "shift_cm⁻¹": -349.0, "ratio_of_H's_to_D's": 1.411}], "by_method_cm⁻¹": {"r²SCAN": 1199, "HSE06": 1215, "RPBE": 1178}, "methods'_range_as_%_of_their_mean": 3.1}, {"r²SCAN_wavenumber_cm⁻¹": 1169, "degeneracy": 1, "lies": "273% above the host's phonon bands", "motion": "H#1 moves to and fro between W#2 and W#3, lengthening one distance as it shortens the other: an asymmetric stretch.", "shares_of_its_kinetic_energy": {"H#1": 0.99}, "moves_for_a_longest_of_1": {"H#1": "-0.52 0.85 0.11"}, "changes_of_bonds_with_those_moves": {"H#1–W#2": -0.73, "H#1–W#3": 0.87}, "direction_of_H#1's_move": "84° from the c axis", "isotopes_in_r²SCAN": [{"change": "D in place of H at H#1", "wavenumber_cm⁻¹": 829, "shift_cm⁻¹": -339.7, "ratio_of_H's_to_D's": 1.41}], "by_method_cm⁻¹": {"r²SCAN": 1169, "HSE06": 1200, "RPBE": 1164}, "methods'_range_as_%_of_their_mean": 3.1}, {"r²SCAN_wavenumber_cm⁻¹": 427, "degeneracy": 1, "lies": "36% above the host's phonon bands", "motion": "H#1 moves across its bonds to W#2 and W#3: a bend, or wag.", "shares_of_its_kinetic_energy": {"H#1": 0.97}, "moves_for_a_longest_of_1": {"H#1": "-0.83 -0.48 -0.27"}, "changes_of_bonds_with_those_moves": {"H#1–W#2": 0.12, "H#1–W#3": 0.13}, "direction_of_H#1's_move": "74° from the c axis", "isotopes_in_r²SCAN": [{"change": "D in place of H at H#1", "no_value": "It then mixes with other modes, or no longer counts as local."}], "by_method_cm⁻¹": {"r²SCAN": 427, "HSE06": 512, "RPBE": 339}, "methods'_range_as_%_of_their_mean": 40.6}], "light_atoms_in_r²SCAN": [{"atom": "H#1", "neighbours_Å": {"W#2": 1.907, "W#3": 1.909}, "angle_between_them_°": 107, "principal_axes": [{"axis": "-0.18 -0.23 0.96", "force_constant_eV/Å²": 5.3, "own_wavenumber_cm⁻¹": 1196, "quartiles_cm⁻¹": [1200, 1200, 1200]}, {"axis": "-0.52 0.85 0.11", "force_constant_eV/Å²": 5.04, "own_wavenumber_cm⁻¹": 1166, "quartiles_cm⁻¹": [1170, 1170, 1170]}, {"axis": "0.83 0.48 0.28", "force_constant_eV/Å²": 0.66, "own_wavenumber_cm⁻¹": 422, "quartiles_cm⁻¹": [430, 430, 430]}], "harmonic_zero_point_energy_saved_by_D_meV": 50}], "bonds_by_method_Å": {"mean from H#1 to W#2 and W#3": {"r²SCAN": 1.908, "HSE06": 1.905, "RPBE": 1.919}}, "host_crystal": {"primitive_cell_Å": ["3.2820 0.0000 0.0000", "-1.6410 2.8423 0.0000", "0.0000 0.0000 12.9600"], "supercell_matrices": {"72 sites": [[-2, 2, 0], [-4, -2, 0], [1, 0, 1]]}}, "run_times": ["r²SCAN relaxation, force constants and local modes, in VASP, in the small cell (72 atoms): 1,377 s on 32 vCPUs (Intel Xeon).", "HSE06 relaxation and displacements, in VASP, in the small cell (72 atoms): 19,993 s on 32 vCPUs (Intel Xeon).", "PBEsol relaxation and displacements, in VASP, in the small cell (72 atoms): 1,908 s on 32 vCPUs (AMD EPYC).", "RPBE relaxation and displacements, in VASP, in the small cell (72 atoms): 804 s on 32 vCPUs (AMD EPYC).", "r²SCAN single point at another spin, in VASP, in the small cell (72 atoms): 160 s on 32 vCPUs (AMD EPYC)."]}